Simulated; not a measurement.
{"material": "amorphous Ge₂₂Sb₂₀Te₄₈Se₁₀", "family": "selector and phase-change alloys", "design": {"base": "Te", "second": "Sb", "second_percent": 20, "third": "Ge", "third_percent": 22, "fourth": "Se", "fourth_percent": 10}, "nominal_atomic_percent": {"Ge": 22.0, "Sb": 20.0, "Se": 10.0, "Te": 48.0}, "method": "One cell of this glass, which learned potentials quenched from the melt and DFT then relaxed. One cell's values scatter about the glass's. The melts were cooled under a load, which was chosen to bring six trial glasses near their measured densities. So fast a quench leaves more disorder than a real glass has, and the composition may really crystallise or unmix. VASP then calculated the cells in r²SCAN+rVV10 at one k-point, without spin. A cell counts as relaxed if no force is over 0.15 eV/Å. A learned potential proposes how the ions follow a strain or a field, and directions in which it slides are pinned. That can leave one cell's modulus a fifth too high. The moduli are Voigt's averages, an upper bound. Neighbours are counted within 0.4 Å of the sum of their covalent radii but not across four-membered rings, and their means are over the atoms. The mean bond length averages each kind of bond's median. The formation energy is from the elements' crystals and molecules, whose runs had their own cutoff and k-meshes, with no correction. The electrons' responses are plain r²SCAN's. The spectrum is of independent electrons on a finer mesh, with the empty bands raised by HSE06's shift. Tauc's line is fitted where α is 100,000 to 400,000 per cm. The index is at 1550 nm, from that spectrum alone. The index leaves out the defects' absorption, below the Tauc gap or under 0.25 eV in r²SCAN. A nearly gapless cell's index can be a fifth from the others'.", "check_against_measurements": {"summary": "Against measurements on chalcogenide films and glasses, this method's mean error, and its root-mean-square error in a change, were: density 3% low and 4% (32 cases, and 1 with no value); Young's modulus 14% low and 20% (32 cases); index 7% high and 11% (18 cases); dielectric constant κ 4% high and 24% (8 cases, and 2 with no value); Tauc gap 22% low and 29% (27 cases). Over amorphous materials of all sorts, they were 1% high and 2% for 50 bond lengths, and 1% high and 13% for 53 coordination numbers. Between like materials the Tauc gap did no better than predicting no change. There were too few cases to judge dielectric constant κ. No formation energy or thermal conductivity was compared.", "properties": {"density": {"bar": "met", "least_change_taken_as_resolved": "10%"}, "Young's modulus": {"bar": "missed, with an error in a change of 20%, against a bar of 13% and 44% for predicting no change", "least_change_taken_as_resolved": "22%"}, "refractive index": {"bar": "missed, with an error in a change of 11%, against a bar of 3.5% and 22% for predicting no change", "least_change_taken_as_resolved": "13%"}, "mean bond length": {"bar": "missed, with an error in a change of 2.7% among films, against a bar of 2% and 22% for predicting no change", "least_change_taken_as_resolved": "4%"}, "mean coordination number": {"bar": "missed, with an error in a change of 13% (15% among films), against a bar of 10% and 69% for predicting no change", "least_change_taken_as_resolved": "17%"}}, "failed": {"Tauc gap, between like materials": "an error in a change of 29%, against a bar of 9% and 24% for predicting no change"}}, "atoms_in_the_cell": {"Ge": 22, "Sb": 20, "Se": 10, "Te": 48}, "density_g_per_cm3": 5.47, "youngs_modulus_gpa": 21.501, "mean_coordination": 2.7, "mean_bond_length_angstrom": 2.712, "formation_energy_ev_per_atom": -0.019, "bulk_modulus_gpa": 18.036, "shear_modulus_gpa": 8.261, "failures": [], "structure_from_the_learned_potential": {"cubic_cell_side_angstrom": 14.839, "positions_angstrom": {"Ge": [[5.764, 8.541, 11.455], [12.078, 4.439, 6.586], [3.735, 4.351, 2.239], [2.106, 7.979, 9.811], [0.626, 4.518, 8.705], [4.219, 10.865, 3.901], [13.568, 1.003, 8.252], [6.844, 6.464, 0.541], [3.292, 2.357, 14.245], [5.088, 11.161, 0.765], [8.089, 14.481, 5.96], [5.991, 2.406, 7.057], [13.86, 7.806, 12.69], [12.405, 9.993, 0.605], [8.105, 5.875, 11.011], [0.663, 8.686, 14.29], [8.665, 10.401, 2.149], [11.292, 2.308, 1.609], [3.091, 11.223, 12.149], [13.921, 7.176, 7.197], [7.036, 1.83, 13.389], [9.37, 9.118, 5.876]], "Sb": [[11.017, 5.066, 14.017], [6.707, 12.607, 12.887], [2.715, 1.396, 9.084], [0.834, 10.729, 5.179], [1.458, 1.248, 2.465], [14.765, 13.393, 7.939], [7.129, 6.356, 6.856], [8.098, 13.333, 9.764], [9.412, 5.735, 2.984], [11.855, 0.774, 5.1], [4.652, 9.52, 6.192], [4.432, 13.519, 6.573], [0.098, 4.644, 0.717], [10.326, 14.314, 13.227], [4.636, 4.763, 10.021], [10.172, 13.844, 7.802], [8.812, 1.615, 2.602], [13.444, 11.92, 11.89], [11.591, 9.637, 9.032], [5.419, 6.404, 3.251]], "Se": [[12.368, 12.137, 9.395], [13.466, 6.027, 5.188], [12.806, 14.432, 12.339], [6.828, 10.351, 14.192], [13.007, 9.335, 6.856], [11.429, 2.426, 14.074], [8.241, 4.423, 1.045], [2.409, 12.425, 3.96], [1.428, 7.097, 7.517], [9.472, 10.639, 7.745]], "Te": [[8.405, 8.406, 10.755], [3.758, 9.243, 1.883], [9.867, 2.885, 4.982], [2.979, 5.025, 14.559], [5.583, 0.204, 8.769], [12.715, 8.601, 2.846], [9.501, 11.89, 11.939], [7.585, 4.291, 8.882], [12.937, 5.624, 9.047], [11.529, 8.615, 13.359], [3.722, 12.829, 14.147], [9.18, 7.88, 1.036], [8.584, 0.959, 11.255], [4.476, 1.76, 1.707], [13.101, 0.602, 2.52], [11.073, 1.468, 8.806], [4.9, 7.402, 9.082], [9.938, 6.773, 6.823], [4.562, 1.446, 12.195], [2.297, 10.87, 7.587], [0.006, 2.144, 10.221], [14.046, 2.592, 6.19], [1.229, 12.855, 11.231], [12.18, 4.696, 2.303], [6.192, 5.486, 12.723], [9.553, 13.949, 3.755], [14.416, 8.981, 10.516], [5.566, 0.794, 4.889], [10.728, 10.374, 4.006], [6.994, 12.079, 6.317], [3.376, 7.119, 5.11], [1.856, 0.327, 6.612], [0.828, 1.435, 14.548], [0.546, 7.312, 1.695], [13.733, 5.171, 12.873], [5.987, 12.465, 2.839], [14.753, 11.077, 0.114], [4.999, 11.084, 10.38], [1.866, 5.454, 10.978], [10.718, 11.915, 0.821], [7.392, 14.448, 0.156], [2.981, 8.735, 13.089], [13.609, 12.726, 5.479], [1.403, 3.898, 3.503], [6.786, 4.394, 4.756], [7.133, 8.705, 4.479], [3.518, 3.638, 7.454], [10.248, 4.508, 11.356]]}}, "structure_relaxed_by_dft": {"cubic_cell_side_angstrom": 14.923, "positions_angstrom": {"Ge": [[5.695, 8.494, 11.35], [12.245, 4.539, 6.436], [4.17, 4.384, 2.197], [2.122, 7.974, 9.961], [0.733, 4.625, 8.627], [4.204, 11.142, 4.0], [13.5, 1.196, 8.317], [6.922, 6.275, 0.49], [3.347, 2.186, 14.325], [5.057, 11.285, 0.779], [8.386, 14.718, 6.089], [6.878, 1.89, 6.402], [13.907, 7.806, 12.934], [12.461, 10.194, 0.653], [8.177, 5.868, 10.962], [0.681, 8.736, 14.468], [8.492, 10.272, 2.357], [11.389, 2.293, 1.597], [3.135, 11.125, 12.267], [14.035, 7.221, 7.215], [7.109, 1.77, 13.522], [9.381, 9.313, 5.966]], "Sb": [[11.047, 5.074, 14.236], [6.793, 12.587, 12.92], [2.591, 1.424, 9.291], [0.711, 10.973, 5.019], [1.888, 1.242, 2.639], [14.539, 13.588, 8.159], [7.222, 6.458, 6.769], [8.01, 13.735, 9.78], [9.397, 5.653, 3.091], [12.001, 0.831, 5.049], [4.442, 9.761, 6.337], [4.6, 13.684, 6.89], [0.322, 4.613, 0.823], [10.528, 14.073, 13.348], [4.623, 4.727, 10.03], [10.265, 14.175, 7.938], [8.905, 1.586, 2.561], [13.656, 11.68, 11.989], [11.608, 9.455, 9.081], [5.172, 6.913, 3.004]], "Se": [[12.269, 11.905, 9.745], [13.745, 6.123, 5.154], [12.969, 14.21, 12.431], [6.759, 10.355, 14.307], [13.167, 9.407, 6.985], [11.403, 2.44, 14.144], [8.451, 4.322, 0.996], [2.391, 12.733, 4.074], [1.447, 7.055, 7.666], [9.644, 10.773, 7.837]], "Te": [[8.311, 8.431, 10.623], [3.579, 9.499, 1.991], [9.887, 2.937, 4.91], [3.047, 4.863, 14.606], [5.899, 0.656, 8.679], [12.662, 8.695, 2.843], [9.423, 11.895, 11.89], [7.607, 4.327, 8.796], [12.884, 5.672, 8.94], [11.606, 8.801, 13.505], [3.575, 12.838, 14.216], [9.105, 7.824, 1.088], [8.708, 1.099, 11.393], [4.537, 1.252, 1.536], [13.229, 0.661, 2.484], [11.024, 1.834, 8.791], [4.851, 7.344, 8.976], [10.046, 6.885, 6.655], [4.679, 1.446, 12.229], [1.995, 10.783, 7.515], [14.91, 2.204, 10.292], [14.177, 2.58, 6.146], [1.3, 12.541, 11.024], [12.213, 4.689, 2.325], [6.282, 5.542, 12.754], [9.64, 14.056, 3.799], [14.412, 8.751, 10.626], [4.875, 0.794, 4.922], [10.742, 10.495, 4.047], [7.113, 12.427, 6.416], [3.35, 7.417, 5.096], [1.701, 0.161, 6.924], [0.892, 1.372, 14.846], [0.509, 7.349, 1.766], [13.797, 5.184, 13.128], [6.06, 12.576, 2.817], [14.9, 11.141, 0.274], [5.038, 11.077, 10.46], [1.848, 5.421, 11.029], [10.706, 12.085, 0.875], [7.555, 14.405, 0.109], [3.009, 8.62, 13.204], [13.552, 12.848, 5.626], [1.84, 3.973, 3.546], [6.646, 4.744, 4.506], [7.158, 8.887, 4.603], [3.392, 3.635, 7.663], [10.434, 4.754, 11.431]]}}, "run_times": ["melt and quench on a learned NEP in LAMMPS, and an anneal on PET-MAD-S 1.6, 6 runs (100 atoms): 1,093 to 1,481 s each on 4 vCPUs (AMD EPYC).", "r²SCAN+rVV10 relaxation in VASP, 6 runs (100 atoms): 338 to 1,793 s each on 16 vCPUs (AMD EPYC, Intel Xeon).", "r²SCAN response to a field in VASP, 3 runs (100 atoms): 1,926 to 4,438 s each on 16 vCPUs (AMD EPYC, Intel Xeon).", "r²SCAN+rVV10 force constants in VASP, 3 runs (100 atoms): 578 to 994 s each on 16 vCPUs (AMD EPYC, Intel Xeon).", "r²SCAN+rVV10 elastic constants in VASP, 6 runs (100 atoms): 1,130 to 1,704 s each on 16 vCPUs (AMD EPYC, Intel Xeon).", "HSE06 levels in VASP, 4 runs (100 atoms): 217 to 339 s each on 16 vCPUs (AMD EPYC, Intel Xeon).", "r²SCAN optical spectrum in VASP, 4 runs (100 atoms): 605 to 913 s each on 16 vCPUs (AMD EPYC, Intel Xeon).", "r²SCAN response to a field in VASP, with no result: 8,689 s on 16 vCPUs (Intel Xeon)."]}